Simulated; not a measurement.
{"formula": "Li2SiO3", "space_group": "Cmc2_1", "property": "infrared spectrum", "method": {"name": "r²SCAN, from the harmonic vibrations at Γ and the Born charges", "program": "dft", "known_error": "In our tests of r²SCAN on 200 measured infrared and Raman lines of 41 crystals, half of the frequencies were within 1.6% and nine in ten within 7%, soft ones worst, but no intensity was compared with a measurement."}, "notes": ["By symmetry, the optical modes are 8A2, seen in Raman spectra alone; and 9A1 + 7B1 + 9B2, seen in both Raman and infrared spectra.", "Only a few kinds of bond are examined in naming a mode's motion, so it may also stretch others.", "The lines are at their harmonic, transverse frequencies. Stability away from Γ wasn't calculated. Intensities are areas, averaged over directions and for a mole of the formula as it's written. A relative one has the largest as 100, and is null where symmetry forbids the line. Brackets give the direction of the field that is absorbed. Only the main shares of the kinetic energy are given.", "The remaining notes are on the crystal's structure and ground state.", "The gap in r²SCAN is typically 20 to 30% too narrow, by our tests."], "structure": {"cell": {"a": 9.353, "b": 5.364, "c": 4.665}, "sites": [["Li", "8b", 0.1741, 0.1562, 0], ["Si", "4a", 0, 0.3281, 0.4959], ["O", "4a", 0, 0.3845, 0.8503], ["O", "8b", 0.1452, 0.1901, 0.4128]], "relaxed_in": "r²SCAN", "starting_structure": "a measured one from the Crystallography Open Database"}, "values": {"infrared_active_lines": 25, "strongest_line_cm-1": 1035, "its_intensity_km_per_mol": 610, "total_intensity_km_per_mol": 3480, "highest_polar_longitudinal_frequency_cm-1": 1147, "lines": [{"frequency_cm-1": 210, "symmetry": "A2", "relative_intensity": null, "raman_active": true, "kinetic_energy": "O 65%, Si 22%"}, {"frequency_cm-1": 232, "symmetry": "A1 (∥ c)", "relative_intensity": 0, "raman_active": true, "kinetic_energy": "O 66%, Si 20%"}, {"frequency_cm-1": 237, "symmetry": "A2", "relative_intensity": null, "raman_active": true, "kinetic_energy": "O 88%"}, {"frequency_cm-1": 250, "symmetry": "B1 (∥ a)", "relative_intensity": 2, "raman_active": true, "kinetic_energy": "O 90%"}, {"frequency_cm-1": 312, "symmetry": "A1 (∥ c)", "relative_intensity": 29, "raman_active": true, "kinetic_energy": "Li 82%"}, {"frequency_cm-1": 328, "symmetry": "B1 (∥ a)", "relative_intensity": 0, "raman_active": true, "kinetic_energy": "O 53%, Li 47%"}, {"frequency_cm-1": 338, "symmetry": "A2", "relative_intensity": null, "raman_active": true, "kinetic_energy": "Li 86%"}, {"frequency_cm-1": 351, "symmetry": "B2 (∥ b)", "relative_intensity": 0, "raman_active": true, "kinetic_energy": "O 76%, Si 16%"}, {"frequency_cm-1": 360, "symmetry": "B1 (∥ a)", "relative_intensity": 16, "raman_active": true, "kinetic_energy": "Li 54%, O 46%"}, {"frequency_cm-1": 363, "symmetry": "A2", "relative_intensity": null, "raman_active": true, "kinetic_energy": "O 43%, Li 34%, Si 22%"}, {"frequency_cm-1": 367, "symmetry": "B2 (∥ b)", "relative_intensity": 29, "raman_active": true, "kinetic_energy": "Li 87%"}, {"frequency_cm-1": 375, "symmetry": "B2 (∥ b)", "relative_intensity": 0, "raman_active": true, "kinetic_energy": "O 48%, Li 30%, Si 22%"}, {"frequency_cm-1": 407, "symmetry": "A2", "relative_intensity": null, "raman_active": true, "kinetic_energy": "O 90%"}, {"frequency_cm-1": 409, "symmetry": "A1 (∥ c)", "relative_intensity": 27, "raman_active": true, "kinetic_energy": "O 57%, Si 23%, Li 20%"}, {"frequency_cm-1": 423, "symmetry": "A1 (∥ c)", "relative_intensity": 30, "raman_active": true, "kinetic_energy": "Li 78%, O 22%"}, {"frequency_cm-1": 438, "symmetry": "B2 (∥ b)", "relative_intensity": 5, "raman_active": true, "kinetic_energy": "Li 75%, O 17%"}, {"frequency_cm-1": 444, "symmetry": "A2", "relative_intensity": null, "raman_active": true, "kinetic_energy": "Li 69%, O 30%"}, {"frequency_cm-1": 448, "symmetry": "B1 (∥ a)", "relative_intensity": 41, "raman_active": true, "kinetic_energy": "Li 67%, O 33%"}, {"frequency_cm-1": 499, "symmetry": "B1 (∥ a)", "relative_intensity": 18, "raman_active": true, "kinetic_energy": "Li 80%, O 18%"}, {"frequency_cm-1": 506, "symmetry": "A1 (∥ c)", "relative_intensity": 10, "raman_active": true, "kinetic_energy": "Li 79%"}, {"frequency_cm-1": 513, "symmetry": "B2 (∥ b)", "relative_intensity": 49, "raman_active": true, "kinetic_energy": "Li 59%, O 41%"}, {"frequency_cm-1": 523, "symmetry": "A1 (∥ c)", "relative_intensity": 14, "raman_active": true, "kinetic_energy": "O 71%, Si 20%"}, {"frequency_cm-1": 529, "symmetry": "A2", "relative_intensity": null, "raman_active": true, "kinetic_energy": "Li 76%, O 17%"}, {"frequency_cm-1": 556, "symmetry": "B1 (∥ a)", "relative_intensity": 1, "raman_active": true, "kinetic_energy": "O 54%, Li 26%, Si 20%"}, {"frequency_cm-1": 583, "symmetry": "B2 (∥ b)", "relative_intensity": 1, "raman_active": true, "kinetic_energy": "O 52%, Si 25%, Li 22%"}, {"frequency_cm-1": 605, "symmetry": "A1 (∥ c)", "relative_intensity": 16, "raman_active": true, "kinetic_energy": "O 60%, Si 38%"}, {"frequency_cm-1": 729, "symmetry": "B2 (∥ b)", "relative_intensity": 23, "raman_active": true, "kinetic_energy": "Si 61%, O 36%", "motion": "stretches Si–O"}, {"frequency_cm-1": 845, "symmetry": "A1 (∥ c)", "relative_intensity": 67, "raman_active": true, "kinetic_energy": "O 81%, Si 19%", "motion": "stretches Si–O"}, {"frequency_cm-1": 902, "symmetry": "B2 (∥ b)", "relative_intensity": 3, "raman_active": true, "kinetic_energy": "O 98%", "motion": "stretches Si–O"}, {"frequency_cm-1": 921, "symmetry": "B2 (∥ b)", "relative_intensity": 76, "raman_active": true, "kinetic_energy": "O 65%, Si 35%", "motion": "stretches Si–O"}, {"frequency_cm-1": 978, "symmetry": "A1 (∥ c)", "relative_intensity": 13, "raman_active": true, "kinetic_energy": "O 70%, Si 30%", "motion": "stretches Si–O"}, {"frequency_cm-1": 1035, "symmetry": "A2", "relative_intensity": null, "raman_active": true, "kinetic_energy": "O 55%, Si 45%", "motion": "stretches Si–O"}, {"frequency_cm-1": 1035, "symmetry": "B1 (∥ a)", "relative_intensity": 100, "raman_active": true, "kinetic_energy": "O 54%, Si 46%", "motion": "stretches Si–O"}]}, "ground_state": {"method": "r²SCAN", "program": "dft", "energy_above_hull_meV_per_atom": 0, "magnetic_order": "none"}, "notes_on_the_results": {"notes": ["The Born charges, as means over directions and each element's atoms, are 1.03 for Li, 2.97 for Si and −1.68 for O. A line's dipole needn't follow from the mean Born charges, since their principal values run from −2.64 to −1.15 for O."]}, "run_times": {"this_property": ["r²SCAN DFPT Γ-point phonons, permittivity and Born charges with their ground state (12 atoms, 96 k-points, further k-points of its own for the field's response): 29 s on 4 vCPUs (AMD EPYC 9R45)."]}}